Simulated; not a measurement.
{"formula": "ThZn3Ga", "space_group": "I4mm", "property": "electric field gradients and quadrupole couplings", "method": {"name": "r²SCAN", "program": "dft", "known_error": "In our tests on 74 crystals, 83 quadrupole couplings of various elements lay typically 10% from the measured ones, and within 25% four times in five, though small ones can be far off."}, "notes": ["The gradients are for atoms at rest. Vzz is the tensor's principal value of largest size. A coupling is the size of eQVzz/h, for the isotope's tabulated quadrupole moment Q (Stone, IAEA, INDC(NDS)-0833, 2021). A site's number counts its element's sites in the structure's order.", "Spin–orbit coupling is left out, which can move the gradients at and beside Th. In our tests it moved some heavy elements' by next to nothing, and Bi's in Bi₂Se₃ by over half.", "We haven't compared a gradient at Th with measurement, so the known error doesn't cover it."], "caution": "Some of these results are doubtful; see the notes after them.", "values": {"sites": {"Th": {"Vzz_1e21_V_per_m2": 16.3, "asymmetry": 0.0, "isotope": "229Th", "quadrupole_coupling_size_MHz": 1229, "highest_NQR_line_MHz": 369}, "Zn1": {"Vzz_1e21_V_per_m2": 1.24, "asymmetry": 0.0, "isotope": "67Zn", "quadrupole_coupling_size_MHz": 3.66, "highest_NQR_line_MHz": 1.1}, "Zn2": {"Vzz_1e21_V_per_m2": -3.8, "asymmetry": 0.21, "isotope": "67Zn", "quadrupole_coupling_size_MHz": 11.2, "highest_NQR_line_MHz": 3.33}, "Ga": {"Vzz_1e21_V_per_m2": 2.21, "asymmetry": 0.0, "Vzz_axis": "along c (towards a neighbouring Zn)", "isotope": "69Ga", "quadrupole_coupling_size_MHz": 9.14, "highest_NQR_line_MHz": 4.57}}}, "structure": {"cell": {"a": 4.213, "c": 10.461}, "sites": [["Th", "2a", 0, 0, 0], ["Zn", "2a", 0, 0, 0.3797], ["Zn", "4b", 0, 0.5, 0.2512], ["Ga", "2a", 0, 0, 0.614]], "relaxed_in": "r²SCAN", "starting_structure": "a calculated one from the Alexandria database"}, "ground_state": {"method": "r²SCAN", "program": "dft", "energy_above_hull_meV_per_atom": 0, "magnetic_order": "none"}, "notes_on_the_results": {"notes": ["By Löwdin's projections, Ga's p orbital along the axis of Vzz holds 1.05 electrons, and the two across it 1.06 each on average. These counts move charge from anions to cations, so they compare only between sites with like neighbours, and to about 0.03 electron. In our tests an imbalance of under 0.2 electron followed the gradient poorly.", "At Th, Zn1 and Zn2, a coarser mesh of k-points may change the gradient by up to a quarter, or by 0.04 × 10²¹ V/m² where it is small."]}, "run_times": {"this_property": ["r²SCAN single point with electric field gradients, 2 runs (5 atoms): 45 s (1,944 k-points) and 79 s (4,608 k-points) on 4 vCPUs (Intel Xeon).", "r²SCAN single point (5 atoms, 972 k-points): 30 s on 4 vCPUs (Intel Xeon).", "Together these used 10 vCPU-minutes."]}}